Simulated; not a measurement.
{"formula": "C15H16ClNO2S", "space_group": "P-1", "property": "band gap", "method": {"name": "HSE06, without phonons or spin–orbit coupling, but for the values that name the coupling", "program": "dft", "known_error": "In our tests on crystals of molecules or rare-gas atoms, HSE06's gap was 2 to 4.6 eV narrower than our G₀W₀'s and 3.8 narrower than one measured band gap, though 0.3 above one edge of absorption."}, "notes": ["Coordinates of k are in the reciprocal axes of the conventional cell."], "values": {"band_gap_eV": 4.45, "gap_type": "direct", "valence_top_at": "zone-boundary point k = (−0.5, 0.5, 0.5)", "conduction_bottom_at": "zone-boundary point k = (−0.5, 0.5, 0.5)", "least_direct_gap_eV": 4.45, "band_gap_with_spin_orbit_eV": 4.45}, "structure": {"cell": {"a": 8.086, "b": 8.218, "c": 10.811, "alpha": 90, "beta": 94.96, "gamma": 110.33}, "sites": [["C", "2i", 0.0106, 0.3809, 0.2908], ["C", "2i", 0.0811, 0.3441, 0.6213], ["C", "2i", 0.1112, 0.7905, 0.0695], ["C", "2i", 0.0969, 0.6682, 0.382], ["C", "2i", 0.1344, 0.2061, 0.5645], ["C", "2i", 0.1648, 0.6295, 0.719], ["C", "2i", 0.1447, 0.5293, 0.3422], ["C", "2i", 0.2104, 0.4941, 0.6741], ["C", "2i", 0.3027, 0.8202, 0.1066], ["C", "2i", 0.332, 0.1303, 0.8413], ["C", "2i", 0.3321, 0.5321, 0.3552], ["C", "2i", 0.3928, 0.7545, 0.027], ["C", "2i", 0.4009, 0.9098, 0.2152], ["C", "2i", 0.4204, 0.0682, 0.7593], ["C", "2i", 0.4287, 0.2199, 0.948], ["H", "2i", 0.0262, 0.7266, 0.1412], ["H", "2i", 0.0741, 0.1754, 0.4692], ["H", "2i", 0.0459, 0.2724, 0.2601], ["H", "2i", 0.0679, 0.7097, -0.0154], ["H", "2i", 0.0907, 0.9134, 0.0527], ["H", "2i", 0.091, 0.0852, 0.6138], ["H", "2i", 0.2678, 0.7457, 0.7581], ["H", "2i", 0.1928, 0.1119, 0.822], ["H", "2i", 0.2776, 0.2499, 0.563], ["H", "2i", 0.3486, 0.5061, 0.6777], ["H", "2i", 0.3213, 0.6807, 0.9442], ["H", "2i", 0.3346, 0.8169, 0.485], ["H", "2i", 0.3324, 0.3995, 0.3582], ["H", "2i", 0.3501, 0.0031, 0.6732], ["H", "2i", 0.4037, 0.5932, 0.2765], ["H", "2i", 0.4074, 0.6022, 0.4395], ["O", "2i", 0.154, 0.0237, 0.2755], ["O", "2i", 0.4429, 0.122, 0.4041], ["N", "2i", 0.2304, 0.8277, 0.4294], ["S", "2i", 0.3035, 0.9866, 0.3323], ["Cl", "2i", 0.3269, 0.3031, 0.0533]], "relaxed_in": "r²SCAN+rVV10", "starting_structure": "a measured one from the Crystallography Open Database"}, "ground_state": {"method": "r²SCAN+rVV10", "program": "dft", "energy_above_hull_meV_per_atom": 207, "band_gap_eV": 3.66, "magnetic_order": "none"}, "notes_on_the_results": {"notes": ["The valence bands are as high at a point near k = (−0.3, 0.43, 0.25), to within 0.01 eV.", "Spin–orbit coupling doesn't change the gap in r²SCAN on this structure, and so is taken not to change HSE06's.", "The remaining notes are on the crystal's structure and ground state.", "Its volume ends 8% smaller than in the measured structure from which it began. The calculation leaves out thermal and zero-point expansion."]}, "run_times": {"this_property": ["HSE06 single point with band energies (72 atoms, 8 k-points, bands at 5 k-points): 40 s on 32 vCPUs (Intel Xeon).", "r²SCAN single point, 2 runs (72 atoms): 9 s (18 k-points) and 25 s (60 k-points) on 16 vCPUs.", "r²SCAN single point with band energies, 3 runs (72 atoms, 18 k-points): from 16 s (bands at 38 k-points) to 21 s (bands at 66 k-points) on 16 vCPUs, summing to 56 s.", "r²SCAN+SOC single point with band energies (72 atoms, 18 k-points, with a search for the band edges over many further k-points): 41 s on 16 vCPUs (Intel Xeon).", "Together these used 56 vCPU-minutes.", "Of these, the runs added for a study of the band edges with spin–orbit coupling (methods run: r²SCAN, r²SCAN+SOC) used 35 vCPU-minutes.", "A calculation may also rest on runs that weren't added for it."]}}